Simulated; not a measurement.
{"formula": "NaGaCl4", "space_group": "P2_12_12_1", "property": "second-order optical susceptibility", "method": {"name": "r²SCAN perturbation theory to third order, for the electrons at low frequency with the ions held, on the structure from r²SCAN+rVV10", "program": "The DFT code, with our own scripts for the figures over directions", "known_error": "In our tests on 17 crystals with gaps over 1.5 eV in r²SCAN, a main entry was typically 15% from the one measured with infrared light and at worst 3 times it, in NaNO₂, and small entries were far rougher."}, "notes": ["The response has local fields but no excitons, and keeps r²SCAN's own gap, which is about 5.1 eV on its k-mesh, though a mesh can miss the band edges.", "d is half of χ⁽²⁾, in Voigt's notation with x, y and z along a, b and c. Symmetry, and Kleinman's at low frequency, gives the entries that aren't listed, and all change sign in the inverted crystal.", "A powder's d is Kurtz and Perry's root mean square over orientations, which ignores phase matching. The largest d is a size, without its sign.", "Miller's ratio is the powder's d over the cube of the mean linear susceptibility.", "The remaining notes are on the crystal's structure and ground state.", "The gap of a halide in r²SCAN+rVV10 is typically 25 to 35% too narrow, by our tests."], "values": {"powder_d_pm_per_V": 0.14, "largest_d_with_pump_and_harmonic_polarised_alike_pm_per_V": 0.2, "light_polarised_for_that_d": "at θ = 55° from z and φ = 45° from x", "d_pm_per_V": {"d14": 0.17}, "refractive_indices_for_light_polarised": {"along a": 1.646, "along b": 1.64, "along c": 1.635}, "miller_ratio_pm_per_V": 0.03}, "structure": {"cell": {"a": 6.125, "b": 9.675, "c": 10.06}, "sites": [["Na", "4a", 0.0594, 0.0373, 0.3684], ["Ga", "4a", 0.0339, 0.7369, 0.7128], ["Cl", "4a", 0.1371, 0.5586, 0.5966], ["Cl", "4a", 0.1722, 0.7293, 0.913], ["Cl", "4a", 0.1751, 0.9246, 0.6245], ["Cl", "4a", 0.1769, 0.7568, 0.2844]], "relaxed_in": "r²SCAN+rVV10", "starting_structure": "a calculated one from the Materials Project"}, "ground_state": {"method": "r²SCAN+rVV10", "program": "dft", "energy_above_hull_meV_per_atom": 0, "magnetic_order": "none"}, "run_times": {"this_property": ["r²SCAN DFPT Raman tensors and χ⁽²⁾ with their ground state (24 atoms, 12 k-points, further k-points of its own for the field's response): 1.8 min on 16 vCPUs (Intel Xeon)."]}}